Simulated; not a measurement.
{"formula": "Li4Fe3Nb2V3O16", "space_group": "P1", "property": "electric field gradients and quadrupole couplings", "method": {"name": "r²SCAN+U (U = 2.5 eV on Fe and 1 eV on V)", "program": "dft", "known_error": "In our tests on 74 crystals, none a known magnet or with a U, 83 quadrupole couplings lay typically 10% from the measured ones, but small ones can be far off, and in four salts with nearly degenerate d orbitals Fe's Mössbauer splittings were mostly 1.6 to 3 times too large."}, "notes": ["The gradients are for atoms at rest. Vzz is the tensor's principal value of largest size. A coupling is the size of eQVzz/h, for the isotope's tabulated quadrupole moment Q (Stone, IAEA, INDC(NDS)-0833, 2021). A site's number counts its element's sites in the structure's order.", "The gradients are those of the magnetic state, whose order, uneven filling of the orbitals or slight distortion can give a site a gradient or an asymmetry that the structure's symmetry forbids. Where it makes a site's atoms differ, the largest is given. An NQR line leaves out the hyperfine field of that order, which would split it.", "The remaining notes are on the crystal's structure and ground state.", "In our tests on oxides, the gap in r²SCAN with a U missed measured ones by 0.5 eV on average, and was about as often too wide as too narrow.", "r²SCAN+U can choose the wrong magnetic order, or give one to a crystal that really has none."], "caution": "Some of these results are doubtful; see the notes after them.", "values": {"sites": {"Li1": {"Vzz_1e21_V_per_m2": -0.114, "asymmetry": 0.1, "isotope": "7Li", "quadrupole_coupling_size_MHz": 0.11, "highest_NQR_line_MHz": 0.055}, "Li2": {"Vzz_1e21_V_per_m2": -0.115, "asymmetry": 0.16, "isotope": "7Li", "quadrupole_coupling_size_MHz": 0.111, "highest_NQR_line_MHz": 0.056}, "Li3": {"Vzz_1e21_V_per_m2": 0.033, "asymmetry": 0.02, "isotope": "7Li", "quadrupole_coupling_size_MHz": 0.032, "highest_NQR_line_MHz": 0.016}, "Li4": {"Vzz_1e21_V_per_m2": 0.023, "asymmetry": 0.77, "isotope": "7Li", "quadrupole_coupling_size_MHz": 0.022, "highest_NQR_line_MHz": 0.012}, "Fe1": {"Vzz_1e21_V_per_m2": -5.24, "asymmetry": 0.3}, "Fe2": {"Vzz_1e21_V_per_m2": -5.27, "asymmetry": 0.33}, "Fe3": {"Vzz_1e21_V_per_m2": -5.88, "asymmetry": 0.35}, "Nb1": {"Vzz_1e21_V_per_m2": -1.63, "asymmetry": 0.47, "Vzz_axis": "at 59° to its shortest bond (to O)", "isotope": "93Nb", "quadrupole_coupling_size_MHz": 12.6, "highest_NQR_line_MHz": 2.06}, "Nb2": {"Vzz_1e21_V_per_m2": 1.69, "asymmetry": 0.17, "Vzz_axis": "at 30° to its shortest bond (to O)", "isotope": "93Nb", "quadrupole_coupling_size_MHz": 13.1, "highest_NQR_line_MHz": 2.17}, "V1": {"Vzz_1e21_V_per_m2": 5.63, "asymmetry": 0.94, "isotope": "51V", "quadrupole_coupling_size_MHz": 7.08, "highest_NQR_line_MHz": 1.37}, "V2": {"Vzz_1e21_V_per_m2": -5.91, "asymmetry": 0.9, "isotope": "51V", "quadrupole_coupling_size_MHz": 7.43, "highest_NQR_line_MHz": 1.45}, "V3": {"Vzz_1e21_V_per_m2": 5.72, "asymmetry": 0.88, "isotope": "51V", "quadrupole_coupling_size_MHz": 7.2, "highest_NQR_line_MHz": 1.42}, "O1": {"Vzz_1e21_V_per_m2": -1.74, "asymmetry": 0.48, "isotope": "17O", "quadrupole_coupling_size_MHz": 1.08, "highest_NQR_line_MHz": 0.31}, "O2": {"Vzz_1e21_V_per_m2": -1.91, "asymmetry": 0.45, "isotope": "17O", "quadrupole_coupling_size_MHz": 1.18, "highest_NQR_line_MHz": 0.341}, "O3": {"Vzz_1e21_V_per_m2": -2.29, "asymmetry": 0.54, "isotope": "17O", "quadrupole_coupling_size_MHz": 1.42, "highest_NQR_line_MHz": 0.404}, "O4": {"Vzz_1e21_V_per_m2": -2.91, "asymmetry": 0.31, "isotope": "17O", "quadrupole_coupling_size_MHz": 1.8, "highest_NQR_line_MHz": 0.53}, "O5": {"Vzz_1e21_V_per_m2": -2.43, "asymmetry": 0.15, "isotope": "17O", "quadrupole_coupling_size_MHz": 1.51, "highest_NQR_line_MHz": 0.45}, "O6": {"Vzz_1e21_V_per_m2": -1.29, "asymmetry": 0.5, "isotope": "17O", "quadrupole_coupling_size_MHz": 0.798, "highest_NQR_line_MHz": 0.229}, "O7": {"Vzz_1e21_V_per_m2": -2.78, "asymmetry": 0.32, "isotope": "17O", "quadrupole_coupling_size_MHz": 1.72, "highest_NQR_line_MHz": 0.506}, "O8": {"Vzz_1e21_V_per_m2": -1.61, "asymmetry": 0.41, "isotope": "17O", "quadrupole_coupling_size_MHz": 0.995, "highest_NQR_line_MHz": 0.289}, "O9": {"Vzz_1e21_V_per_m2": -2.41, "asymmetry": 0.52, "isotope": "17O", "quadrupole_coupling_size_MHz": 1.49, "highest_NQR_line_MHz": 0.427}, "O10": {"Vzz_1e21_V_per_m2": -1.5, "asymmetry": 0.44, "isotope": "17O", "quadrupole_coupling_size_MHz": 0.925, "highest_NQR_line_MHz": 0.268}, "O11": {"Vzz_1e21_V_per_m2": -2.25, "asymmetry": 0.51, "isotope": "17O", "quadrupole_coupling_size_MHz": 1.39, "highest_NQR_line_MHz": 0.399}, "O12": {"Vzz_1e21_V_per_m2": -1.3, "asymmetry": 0.75, "isotope": "17O", "quadrupole_coupling_size_MHz": 0.802, "highest_NQR_line_MHz": 0.221}, "O13": {"Vzz_1e21_V_per_m2": -2.84, "asymmetry": 0.24, "isotope": "17O", "quadrupole_coupling_size_MHz": 1.76, "highest_NQR_line_MHz": 0.521}, "O14": {"Vzz_1e21_V_per_m2": -2.37, "asymmetry": 0.24, "isotope": "17O", "quadrupole_coupling_size_MHz": 1.47, "highest_NQR_line_MHz": 0.435}, "O15": {"Vzz_1e21_V_per_m2": -2.97, "asymmetry": 0.31, "isotope": "17O", "quadrupole_coupling_size_MHz": 1.84, "highest_NQR_line_MHz": 0.54}, "O16": {"Vzz_1e21_V_per_m2": -1.62, "asymmetry": 0.08, "isotope": "17O", "quadrupole_coupling_size_MHz": 1.01, "highest_NQR_line_MHz": 0.301}}}, "structure": {"cell": {"a": 5.909, "b": 5.918, "c": 9.646, "alpha": 89.53, "beta": 89.67, "gamma": 59.98}, "sites": [["Li", "1a", 0, 0, 0], ["Li", "1a", -0.0014, 0.0006, 0.4994], ["Li", "1a", 0.3291, 0.3349, 0.5886], ["Li", "1a", 0.6631, 0.6669, 0.088], ["Fe", "1a", 0.6547, 0.165, 0.2711], ["Fe", "1a", 0.8174, 0.348, 0.7727], ["Fe", "1a", 0.8297, 0.8296, 0.7736], ["Nb", "1a", 0.3294, 0.3311, 0.9953], ["Nb", "1a", 0.6666, 0.6621, 0.4951], ["V", "1a", 0.1744, 0.6575, 0.2743], ["V", "1a", 0.1707, 0.1775, 0.2742], ["V", "1a", 0.3434, 0.8319, 0.7726], ["O", "1a", 0.0041, 0.0011, 0.1869], ["O", "1a", 0.0026, 1.0006, 0.6863], ["O", "1a", 0.0365, 0.4776, 0.1469], ["O", "1a", 0.1696, 0.6665, 0.8981], ["O", "1a", 0.1649, 0.1714, 0.8985], ["O", "1a", 0.3294, 0.335, 0.3844], ["O", "1a", 0.3355, 0.8395, 0.3969], ["O", "1a", 0.4822, 0.0369, 0.1429], ["O", "1a", 0.4734, 0.4866, 0.1479], ["O", "1a", 0.514, 0.5214, 0.6425], ["O", "1a", 0.5122, 0.964, 0.6482], ["O", "1a", 0.6597, 0.671, 0.8842], ["O", "1a", 0.6632, 0.1692, 0.8996], ["O", "1a", 0.8308, 0.338, 0.3992], ["O", "1a", 0.8356, 0.8305, 0.399], ["O", "1a", 0.9592, 0.5225, 0.6462]], "relaxed_in": "r²SCAN+U (U = 2.5 eV on Fe and 1 eV on V)", "starting_structure": "a calculated one from the Materials Project"}, "ground_state": {"method": "r²SCAN+U", "program": "dft", "energy_above_hull_meV_per_atom": 30, "magnetic_order": "ferrimagnetic", "kind_of_order_is_decided_in_this_method": false}, "notes_on_the_results": {"notes": ["By Löwdin's projections, Nb1's d orbitals hold 3.00 electrons, and dxy + dx²−y² − (dxz + dyz)/2 − dz² is −0.01, with z along the axis of Vzz; Nb2's d orbitals hold 3.00 electrons, and dxy + dx²−y² − (dxz + dyz)/2 − dz² is −0.01, with z along the axis of Vzz. These counts move charge from anions to cations, so they compare only between sites with like neighbours, and to about 0.03 electron. A positive imbalance makes Vzz more positive, but uneven p orbitals, which aren't counted, often outweigh it.", "Where the asymmetry is near 1, Vzz's sign and axis say little.", "The remaining notes are on the crystal's structure and ground state.", "The magnetic order is undecided, since the lowest states are too close to rank with confidence.", "The electrons with a U may settle in several states, and this is the lowest that a search found in this cell."]}, "run_times": {"this_property": ["r²SCAN+U single point with electric field gradients (28 atoms, 168 k-points, spin-polarised): 4.8 min on 16 vCPUs (Intel Xeon).", "r²SCAN+U single point (28 atoms, 168 k-points, spin-polarised): 6.6 min on 16 vCPUs (Intel Xeon).", "Together these used 3.1 vCPU-hours."]}}